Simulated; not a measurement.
{"formula": "Co2RhIr", "space_group": "P4mm", "property": "Mössbauer parameters", "of": {"nucleus": "193Ir"}, "method": {"name": "r²SCAN", "program": "dft", "known_error": "These runs use the DFT code's usual PAW data, as the ground state did."}, "notes": ["The hyperfine field rests on the calculated magnetic order, leaves out its orbital and dipolar parts, which can be as large, and isn't given as a value. It has hardly been tested at this nucleus, and may be several times off.", "Spin–orbit coupling is left out, which can move the gradients at and beside Ir. In our tests it moved some heavy elements' by next to nothing, and Bi's in Bi₂Se₃ by over half.", "The gradients are those of the magnetic state, whose order, uneven filling of the orbitals or slight distortion can give a site a gradient or an asymmetry that the structure's symmetry forbids.", "The remaining notes are on the crystal's structure and ground state.", "r²SCAN puts the magnetic metals Cr, Fe and Co too low in energy beside many of their compounds, so one that has been made can seem unstable, most of all where that element is among its competing phases.", "r²SCAN can give a metal moments that are too large, or that the real one lacks, and can choose the wrong order."], "structure": {"cell": {"a": 2.7, "c": 6.9}, "sites": [["Co", "1a", 0, 0, 0], ["Co", "1b", 0.5, 0.5, 0.2138], ["Rh", "1a", 0, 0, 0.4684], ["Ir", "1b", 0.5, 0.5, 0.7446]], "relaxed_in": "r²SCAN", "starting_structure": "a calculated one from the Alexandria database"}, "values": {"sites": {"Ir": {"isomer_shift_mm_per_s": 0.47, "quadrupole_splitting_mm_per_s": 0.71, "Vzz_1e21_V_per_m2": 4.58, "asymmetry": 0, "Vzz_axis": "along c", "contact_hyperfine_field_T": null}}}, "ground_state": {"method": "r²SCAN", "program": "dft", "energy_above_hull_meV_per_atom": 66, "magnetic_order": "antiferromagnetic"}, "notes_on_the_results": {"notes": ["The parameters are for atoms at rest. Velocities are for the γ ray of 73 keV. The splitting has the sign of eQVzz, for the ground level's tabulated quadrupole moment Q of +751 mb (Stone, IAEA, INDC(NDS)-0833, 2021).", "At Ir the calculation gives a contact hyperfine field of size 25.7 T.", "By Löwdin's projections in the DFT code, Ir's d orbitals hold 7.94 electrons, and dxy + dx²−y² − (dxz + dyz)/2 − dz² is −0.05, with z along the axis of Vzz. These counts move charge from anions to cations, so they compare only between sites with like neighbours, and to about 0.03 electron. A positive imbalance makes Vzz more positive, but uneven p orbitals, which aren't counted, often outweigh it.", "The isomer shift is against Ir metal, from the density at the nucleus by a straight line that is fitted to the measured shifts of 7 sites. So few sites make the known error itself unsure, and five of them are complex ions, which we calculated in salts of our own choice.", "The remaining notes are on the crystal's structure and ground state.", "Another structure of this formula, one built by analogy with a form of Mn₂RhIr, in space group Fm-3m, lies 11 meV per atom below the crystal."]}, "run_times": {"this_property": ["r²SCAN single point with electric field gradients (8 atoms, 3,872 k-points, spin-polarised): 54 s on 16 vCPUs (Intel Xeon).", "r²SCAN single point with electric field gradients on a coarser k-mesh as a check (8 atoms, 1,944 k-points, spin-polarised): 82 s on 4 vCPUs (Intel Xeon).", "r²SCAN single point (8 atoms, 2,028 k-points, spin-polarised): 1.7 min on 16 vCPUs (Intel Xeon).", "Together these used 47 vCPU-minutes."]}}